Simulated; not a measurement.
{"formula": "HfZrO4", "space_group": "I4_1md", "property": "Seebeck coefficient against doping and temperature", "of": {"carriers": "electrons"}, "method": {"name": "Boltzmann equation at a constant relaxation time, on r²SCAN's bands with spin–orbit coupling", "program": "The DFT code and BoltzTraP2 26.3.1", "known_error": "In our only tests with gaps over 1 eV in r²SCAN, on three oxides and TiCoSb, whose gaps reach 2.2 eV, it fell short of all 14 measured coefficients, typically by a third."}, "notes": ["BoltzTraP2 interpolated the bands from 234 k-points that symmetry leaves distinct, and misses further points near the edges by about 2 meV.", "Each mass is that of one parabolic band with as many electrons and the same conductivity or Seebeck coefficient.", "The values without an axis are for grains of all orientations side by side.", "While one sign of carrier conducts, the coefficient depends on how the relaxation time changes with energy, and not on its length. The second set of values has scattering in proportion to the density of states, which in doped crystals missed measurements by more, nearly always falling short, and sometimes had the wrong sign.", "Doping only moves the Fermi level in the static crystal's bands, which is crude at 10²¹ per cm³. Phonon drag and polarons are left out, and whether the crystal can be so doped or so heated isn't calculated.", "The remaining notes are on the crystal's structure and ground state.", "The gap in r²SCAN is typically 20 to 30% too narrow, by our tests."], "caution": "Some of these results are doubtful; see the notes after them.", "values": {"net_doping_per_cm3": [1e+18, 1e+19, 1e+20, 1e+21], "seebeck_coefficient_microvolt_per_K": {"300 K": [-698, -500, -307, -136], "600 K": [-790, -592, -394, -202], "900 K": [-832, -634, -436, -240]}, "seebeck_coefficient_with_scattering_by_density_of_states_microvolt_per_K": {"300 K": [-598, -401, -215, -87], "600 K": [-721, -523, -327, -150], "900 K": [-780, -582, -385, -196]}, "seebeck_coefficient_by_axis_microvolt_per_K": {"a": {"300 K": [-699, -501, -308, -136], "600 K": [-788, -590, -392, -200], "900 K": [-828, -629, -431, -235]}, "c": {"300 K": [-696, -498, -306, -136], "600 K": [-792, -594, -396, -206], "900 K": [-838, -640, -442, -247]}}, "conductivity_over_relaxation_time_1e18_per_ohm_m_s": {"300 K": [0.026, 0.26, 2.6, 25], "600 K": [0.023, 0.23, 2.3, 22], "900 K": [0.019, 0.19, 1.9, 19]}, "conductivity_over_relaxation_time_by_axis_1e18_per_ohm_m_s": {"a": {"300 K": [0.023, 0.23, 2.2, 21], "600 K": [0.019, 0.19, 1.9, 18], "900 K": [0.016, 0.16, 1.6, 16]}, "c": {"300 K": [0.034, 0.34, 3.4, 32], "600 K": [0.029, 0.29, 2.9, 28], "900 K": [0.026, 0.26, 2.5, 25]}}, "fermi_level_above_the_conduction_band_bottom_eV": {"300 K": [-0.13, -0.07, -0.01, 0.07], "600 K": [-0.34, -0.22, -0.1, 0.04], "900 K": [-0.57, -0.39, -0.21, -0.02]}, "conductivity_mass_in_electron_masses": {"300 K": [1.1, 1.1, 1.1, 1.1], "600 K": [1.2, 1.2, 1.2, 1.3], "900 K": [1.4, 1.4, 1.5, 1.5]}, "seebeck_mass_in_electron_masses": {"300 K": [4.9, 4.9, 5.0, 5.3], "600 K": [5.0, 5.0, 5.0, 4.9], "900 K": [4.6, 4.6, 4.6, 4.5]}, "highest_power_factor_over_relaxation_time_1e10_W_per_m_K2_s": {"300 K": 46, "600 K": 88, "900 K": 110}, "doping_at_that_power_factor_per_cm3": {"300 K": 9e+20, "600 K": 1e+21, "900 K": 1e+21}, "seebeck_coefficient_at_that_power_factor_microvolt_per_K": {"300 K": -144, "600 K": -202, "900 K": -240}, "gap_of_these_bands_eV": 4.35}, "structure": {"cell": {"a": 6.863, "c": 6.478}, "sites": [["Hf", "4a", 0, 0, 0], ["Zr", "4a", 0, 0, 0.5], ["O", "8b", 0, 0.1942, 0.7518], ["O", "8b", 0, 0.195, 0.2479]], "relaxed_in": "r²SCAN", "starting_structure": "a calculated one from the Alexandria database"}, "ground_state": {"method": "r²SCAN", "program": "dft", "energy_above_hull_meV_per_atom": 52, "magnetic_order": "none"}, "notes_on_the_results": {"notes": ["The bands have a gap of 4.35 eV, against a gap of 4.34 eV without spin–orbit coupling.", "Within 0.3 eV of their bottom, the conduction bands have minima at Γ (one valley, shared by 2 bands), at the zone-boundary point k = (0.5, 0.5, 0) (2 valleys), at the zone-boundary point k = (1, 0, 0) (one valley, shared by 2 bands, 0.04 eV higher), at the zone-boundary point k = (0.5, 0.5, 0) (2 valleys, 0.05 eV higher) and further off at other points. Here k is in the reciprocal axes of the conventional cell. Valleys with a barrier of under 15 meV between them count as one.", "The highest power factor is sought among the dopings of 10¹⁷ to 10²¹ per cm³ that give the coefficient the carriers' own sign, and leave the Fermi level within 0.5 eV of the gap. At 600 and 900 K it is still rising at one of those limits.", "The remaining notes are on the crystal's structure and ground state.", "Another structure of this formula, one from the Materials Project in space group I4_1md too but with its atoms arranged differently, lies 14 meV per atom below the crystal."]}, "run_times": {"this_property": ["r²SCAN+SOC single point with band energies, 3 runs (12 atoms, 4×4×4 k-mesh): from 22 s (bands at 36 k-points) to 33 s (bands at 108 k-points) on 16 vCPUs (AMD EPYC), summing to 87 s.", "BoltzTraP2, band interpolation and Boltzmann transport (12 atoms, 28 bands, 234 irreducible k-points): 11 s on 4 vCPUs (Intel Xeon).", "BoltzTraP2, band interpolation and search for valleys (12 atoms, 28 bands, 234 irreducible k-points): 4 s on 4 vCPUs (Intel Xeon).", "Together these used 24 vCPU-minutes."]}}